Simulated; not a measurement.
{"formula": "Sr4Sn2Se9", "space_group": "Pbam", "property": "refractive index and optical absorption", "method": {"name": "r²SCAN+rVV10 by independent particles, moved to HSE06's gap, without excitons, local fields, phonons or spin–orbit coupling", "program": "dft", "known_error": "In our tests on 54 crystals with direct gaps over 1.2 eV, it missed the refractive index measured below the gap by 3% on average, while Abbe numbers were about a quarter too high, and absorption near the edge was often only half the measured."}, "notes": ["Local fields, which are strong in a molecule or a molecular ion, would lower the index most along its bonds, and can halve the birefringence.", "The onsets share the error of HSE06's gap. In our tests on 150 semiconductors to which it gave 1 to 4 eV, HSE06 missed the measured gap by 0.3 eV on average, and was up to about 1 eV too narrow in ionic ones.", "Coordinates of k are in the reciprocal axes of the conventional cell."], "caution": "Some of these results are doubtful; see the notes after them.", "structure": {"cell": {"a": 12.022, "b": 16.105, "c": 8.594}, "sites": [["Sr", "8i", 0.1133, 0.3273, 0.2477], ["Sr", "8i", 0.2451, 0.5729, 0.2514], ["Sn", "4g", 0.0873, 0.8234, 0], ["Sn", "4h", 0.049, 0.8941, 0.5], ["Se", "4e", 0, 0, 0.273], ["Se", "4g", 0.0399, 0.5692, 0], ["Se", "4g", 0.125, 0.1799, 0], ["Se", "4g", 0.2403, 0.9313, 0], ["Se", "4h", 0.0364, 0.5705, 0.5], ["Se", "4h", 0.1344, 0.1863, 0.5], ["Se", "4h", 0.2447, 0.4269, 0.5], ["Se", "8i", 0.1285, 0.7522, 0.2583]], "relaxed_in": "r²SCAN+rVV10", "starting_structure": "a measured one from the Crystallography Open Database"}, "values": {"refractive_index_at_long_wavelengths": 2.64, "electronic_permittivity": 6.95, "refractive_index_at_589_nm": 3.16, "refractive_index_at_589_nm_by_polarisation": {"along a": 3.5, "along b": 3.09, "along c": 2.86}, "birefringence_at_long_wavelengths": 0.255, "birefringence_at_589_nm": 0.636, "abbe_number": null, "onset_of_direct_absorption_at_1_per_μm_eV": 1.87, "onset_above_band_gap_eV": 0.29, "onset_of_direct_absorption_at_10_per_μm_eV": 2.33, "direct_absorption_at_589_nm_per_μm": 5.6, "efficiency_of_an_ideal_solar_cell_0.5_μm_thick_by_direct_absorption_percent": 23.8}, "ground_state": {"method": "r²SCAN+rVV10", "program": "dft", "energy_above_hull_meV_per_atom": 4, "magnetic_order": "none"}, "notes_on_the_results": {"notes": ["Every transition is moved up by 0.50 eV, which makes the least direct gap 1.58 eV, as in HSE06. That is also its band gap.", "The transition across r²SCAN+rVV10's least direct gap, at a point near k = (0, 0.21, 0), is forbidden or nearly so: its Kane energy 2|p|²/m is under 0.01 eV. The first transition at that point whose mean Kane energy is 1 eV or more lies 0.45 eV higher.", "Some polarisation reaches 1 per μm at 1.63 eV, and at 1.98 eV all of them do, a spread of 0.35 eV. By axis, it is first reached at 1.98 eV along a, 1.87 eV along b and 1.63 eV along c. In between, the strongest absorption falls back to 1.6 per μm, at 1.90 eV.", "Up to 9 eV, the mean ε₂, smoothed by 0.1 eV, has peaks of 5.3 at 3.6 eV and 9.8 at 6.4 eV.", "Light of 589 nm lies above the direct gap, so the index there is the real part of a complex one, which we haven't tested and which can change fast with the wavelength. The mean index rises by 0.0245 from 656 to 486 nm, for an Abbe number of 88.0, which doesn't count, since the crystal absorbs at or near those wavelengths.", "Sunlight (AM1.5G) offers 26.2 mA/cm² above the band gap of 1.58 eV, of which a film 500 nm thick on a mirror, with no reflection at its front, absorbs 20.3. With only the radiative loss of a perfect absorber with that gap, a film's efficiency would be 23.8%.", "The remaining notes are on the crystal's structure and ground state.", "At its size, the gap in r²SCAN+rVV10 is typically 20 to 40% too narrow, by our tests, and can be under half the real one."]}, "run_times": {"this_property": ["HSE06 single point with band energies (60 atoms, 4 k-points, bands at 2 k-points): 1.8 min on 32 vCPUs (AMD EPYC).", "r²SCAN+rVV10 single point with independent-particle optics (60 atoms, 12 k-points, 6-point k-mesh for the optics, 798 bands, k·p interpolation between the k-points): 2.4 min on 16 vCPUs (AMD EPYC).", "r²SCAN+rVV10 single point with independent-particle optics (60 atoms, 12 k-points, 1 k-point for the optics, 171 empty bands): 2.9 min on 16 vCPUs (Intel Xeon).", "Together these used 2.4 vCPU-hours."]}}